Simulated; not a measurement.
{"formula": "YCu2Br6", "space_group": "C2/c", "property": "magnetic ground state among collinear orders", "method": {"name": "r²SCAN+U+rVV10 (U = 3 eV on Cu)", "program": "dft", "known_error": "It can choose the wrong order, or give one to a crystal that really has none, and on three antiferromagnets of divalent Cu in our tests, r²SCAN with a U made the strongest coupling 1.3 to 1.9 times the measured one. Its competing phases and elements may have used any of our builds. Put on one zero, their energies agreed within 0.13 meV per atom in nine of ten, but about one magnetic run in fifty ended in another state."}, "notes": ["The moments are spins alone, and a site's is that within a sphere whose radius is about 0.4 of its atom's shortest bond.", "A label such as Br1 counts that element's sites, in the structure's order."], "caution": "Some of these results are doubtful; see the notes after them.", "structure": {"cell": {"a": 14.364, "b": 12.595, "c": 6.675, "beta": 119.52}, "sites": [["Y", "4e", 0, 0.093, 0.25], ["Cu", "8f", 0.0753, 0.413, 0.1834], ["Br", "8f", 0.1152, 0.4146, 0.61], ["Br", "8f", 0.131, 0.2362, 0.1864], ["Br", "8f", 0.1301, 0.0692, 0.7207]], "relaxed_in": "r²SCAN+U+rVV10 (U = 3 eV on Cu)", "starting_structure": "a calculated one from the Alexandria database"}, "values": {"magnetic_order": "antiferromagnetic", "kind_of_order_is_decided_in_this_method": true, "net_moment_μB_per_formula_unit": 0.0, "site_moments_μB": {"Cu": [0.24, -0.24], "Br1": [0.09, -0.09]}, "list_of_orders": [{"order": "the ground state's order (spins opposed in all of the Cu–Cu pairs at 2.71 Å, none at 3.22 Å and none at 6.24 Å)", "energy_meV_per_magnetic_atom": -5.9}, {"order": "spins opposed in all of the Cu–Cu pairs at 2.71 Å, none at 3.22 Å and all at 6.24 Å", "energy_meV_per_magnetic_atom": -3.9}, {"order": "spins opposed in half of the Cu–Cu pairs at 2.71 Å, none at 3.22 Å and all at 6.24 Å", "energy_meV_per_magnetic_atom": -2.7}, {"order": "spins opposed in none of the Cu–Cu pairs at 2.71 Å, none at 3.22 Å and all at 6.24 Å", "energy_meV_per_magnetic_atom": -0.6}, {"order": "parallel spins", "energy_meV_per_magnetic_atom": 0}]}, "ground_state": {"method": "r²SCAN+U+rVV10", "program": "dft", "energy_above_hull_meV_per_atom": 56}, "notes_on_the_results": {"notes": ["By their coarse meshes of k-points, the list's energies can be several meV off.", "The crystal's relaxation moved far from the starting structure.", "Spins are opposed in all of the Cu–Cu pairs at 2.71 Å and in none at 3.20 Å.", "This is the lowest state found from 18 collinear starts. The list's distances and energies, per Cu, are from rougher runs with fewer k-points, on the structure relaxed from parallel spins. With the two compared states relaxed and with the full k-points, this state lies 6.2 meV per Cu below parallel spins. The list leaves out further states, from +12.2 up. In the list, the states at −0.6 and 0 are metals.", "The electrons with a U may settle in several states, and this is the lowest that a search found in this cell.", "Where a spin is spread over several atoms, as here, the gap in r²SCAN+U+rVV10 was mostly from a tenth to nearly all of HSE06's in our tests."]}}